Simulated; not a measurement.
{"formula": "Y3BiO3", "space_group": "C2/m", "property": "point defect", "of": {"defect": "interstitial Bi"}, "method": {"name": "r²SCAN supercell at one k-point, searched from several starting structures in PBEsol, corrected for its size, and set against HSE06's band edges", "program": "VASP 6.6.1, with our DFT code for the band edges and the permittivity, and pydefect 0.10.1 for the correction"}, "notes": ["Charges from −1 to −3 were calculated, in a supercell of 70 atoms whose images lie 11.7 Å apart. There, at one mean-value k-point, away from Γ, VASP relaxed twelve defect structures with PBEsol, and then, with r²SCAN, the best at each charge that the defect held. A relaxation stops, often at its first step in the second functional, once it is predicted to gain under 4 meV more in the first or 8 meV in the second, and that gain is counted. One that runs out of steps may have up to 50 meV left. The size correction (after Kumagai and Oba) uses a static permittivity of 21 to 29 by axis.", "Each charge's spin was chosen at a k-point that splits degenerate levels, and in PBEsol unless another came close there, so a higher one may be the true one. Only its likeliest places were calculated, so a lower one may have been missed. Only the nearest neighbours are listed, so longer bonds may be left out."], "caution": "Some of these results are doubtful; see the notes after them.", "values": {"stable_charges": null, "transition_levels": null, "formation_energy_with_fermi_level_at_valence_band_top_eV": null, "formation_energy_with_fermi_level_in_mid_gap_eV": null}, "structure": {"cell": {"a": 13.114, "b": 3.897, "c": 11.737, "beta": 118.43}, "sites": [["Y", "4i", 0.1221, 0, 0.4403], ["Y", "4i", 0.1291, 0, 0.9038], ["Y", "4i", 0.3459, 0, 0.795], ["Bi", "4i", 0.3815, 0, 0.3197], ["O", "4i", 0.0623, 0, 0.1911], ["O", "4i", 0.3108, 0, 0.5922], ["O", "4i", 0.3374, 0, 0.9857]], "relaxed_in": "r²SCAN", "starting_structure": "a guess, made by putting other elements into another crystal's structure, and relaxing or resizing it with learned potentials"}, "ground_state": {"method": "r²SCAN", "program": "our DFT code", "energy_above_hull_meV_per_atom": 36, "magnetic_order": "none"}, "notes_on_the_results": {"notes": ["The band edges are HSE06's, by our DFT code, 0.7 eV apart. Aligned by the mean electrostatic potential, HSE06's valence-band top lies 0.10 eV below r²SCAN's, and its conduction-band bottom 0.16 eV above r²SCAN's, whose gap is 0.45 eV with the supercell's settings. These values leave out spin–orbit coupling, which hardly changes the ground state's gap. Unless it is said below, a deep level stays put while those edges move, so its depth changes by that edge's shift.", "The defect's levels aren't settled, since at a charge of −1 and −3 the whole cell rearranged. Started from the same rearrangement, the perfect supercell gains nothing that matters in PBEsol, so the rearrangement is the defect's own, and reaches too far for this cell.", "The study goes on without counting those runs of the defect, so none of the numbers below is settled. That leaves no calculated state at a charge of −3, though one there may be stable. It may lie far lower, so any formation energy below may be far too high, and any charge beyond those that were calculated is a guess. As the Fermi level rises through the gap, the defect's charge goes from 0 to −1, then −2. (0/−1) isn't settled: at a charge of 0, not every starting structure settled in the search for a distortion that traps its hole. (−1/−2) lies 0.40 eV above the valence-band top and 0.31 eV below the conduction-band bottom. It isn't known whether the defect can turn positive.", "At a charge of −2, with one unpaired electron and 69% of the atoms' spin on three Y, it has 3 Y at 2.75 to 3.19 Å, 2 Bi at 2.77 to 3.20 Å and 2 O at 2.99 to 3.30 Å, and one Y atom has moved 1.6 Å away from it. At a charge of −1, it has 2 Y at 2.75 to 3.01 Å, 2 Bi at 2.81 to 3.12 Å and 1 O at 3.21 Å, and one Y atom has moved 1.5 Å away from it.", "Formation energy, not settled: 5.20 eV with the Fermi level in mid-gap (5.55 eV or less at the valence-band top and 4.53 eV at the conduction-band bottom), under the conditions of growth that favour the defect most, with a chemical potential, counted from the element at 0 K, of −0.93 eV for Bi, in equilibrium with solid YBi from the Materials Project, solid Y₂O₃ from the Materials Project and solid Y₂BiO₂ from the Materials Project. Under the conditions that favour it least, it costs 1.25 eV more. These energies put the crystal 36 meV per atom above its competing phases of other formulas, so it is taken as level with them, which narrows the chemical potentials' range or fixes them.", "At a charge of −2 the defect can capture a hole from the valence-band top, which frees 0.40 eV. Its luminescence isn't settled, since its levels aren't, so these numbers are only for information. The atoms then move, by 5.3 amu^½ Å in mass-weighted distance, and give 0.40 eV to phonons, which is more than that, so it gives off no light. Of that relaxation, 0.12 eV is the correction for the cell's size, mostly for the ions' polarisation beyond it. The motion and its forces are only those within the cell. By the forces that set off that motion, the phonons' mean energy is 30 meV, and so the Huang–Rhys factor is 14. The two states' parabolas cross 0.00 eV up, which is the classical barrier to capture without light. Any error in HSE06's gap passes into these energies.", "At a charge of −1 and −3 at least one starting structure didn't settle, or rearranged the whole cell, and is left out.", "These further numbers aren't settled. States at a charge of −1 and −3 aren't counted, since the whole cell rearranged. If they are counted, then by r²SCAN's own states, at −1, −2 and −3, (−1/−3) lies 0.16 eV above the valence-band top. The formation energy in mid-gap is then 3.30 eV, under the conditions of growth that favour the defect most. With a calculated band mass of 0.3 free-electron masses, a hydrogen-like model would bind the hole at a charge of 0 by under 0.01 eV.", "The remaining notes are on the crystal's structure and ground state.", "In r²SCAN, a gap as narrow as this crystal's is often half the real one, or less."], "on_the_method": {"known_error": "This sort of defect wasn't checked systematically, but donors' levels deeper than 0.1 eV were 0.4 eV from measured ones on average, and anion vacancies' 0.6 eV; formation energies were 0.5 eV off for Schottky and Frenkel pairs, nearly all in halides, and a like calculation of neutral oxygen vacancies was 0.8 eV off."}}, "run_times": {"this_property": ["Our DFT code, r²SCAN single point (14 atoms, 36 k-points): 9 s on 4 vCPUs (AMD EPYC).", "Our DFT code, HSE06 single point with band energies, 2 runs (14 atoms, 81 k-points): 3.1 min (bands at 3 k-points) and 4.1 min (bands at 1 k-point) on 16 vCPUs (AMD EPYC).", "Our DFT code, r²SCAN single point with band energies (14 atoms, 100 k-points, bands at 4 k-points): 19 s on 4 vCPUs (AMD EPYC).", "Our DFT code, r²SCAN DFPT Γ-point phonons, permittivity and Born charges with their ground state (14 atoms, 108 k-points, 192-point k-mesh for the density and further k-points of its own for the field's response): 4.4 min on 16 vCPUs (AMD EPYC).", "pydefect, finite-size charge corrections, 21 runs: 2 to 4 s each on 4 vCPUs, summing to 51 s.", "Its runs, timed or not, include those on the perfect crystal, and any on an element, but not those behind its hull of competing phases."]}}